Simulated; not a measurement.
{"film": "amorphous Hf₂Si₂O₅N₂", "gas": "H₂", "bond": "Si–O", "reaction": "Si–O + H₂ → Si–H + H–O", "method": "Plane-wave PAW DFT in VASP 6.6.1, at Γ, in fixed periodic cells with one molecule and no spin. The learned potential PET-MAD, with D3(BJ), proposed paths from each bond's roomiest sides, chose the bonds that DFT repeats, and chose the optimiser's steps. r²SCAN+rVV10 converged every minimum and saddle on its own forces at 400 eV, and relaxed down both sides of each saddle. Vibrations, and the energies that an outcome or a doubt quotes, are also at those settings. The other energies are single points at those structures, at 600 eV and with harder PAW datasets for most non-metals, in r²SCAN+rVV10, r²SCAN, rev-vdW-DF2 and PBE0-D3(BJ), of which the last three may prefer other structures. The top and the products were also tried as a triplet and with opposed spins, in r²SCAN+rVV10.", "cells": "The film is modelled by 6 periodic cells, with no surface, which were chosen from 12 for a low energy, a wide gap and few dangling bonds. First the learned potential PET-MAD-S 1.6 quenched them from the melt at a median of about 70 K/ps, with springs to keep hot anions from pairing. r²SCAN, in an earlier build of our DFT code, then aged each by keeping whichever of over 100 local disturbances lowered it, and r²SCAN+rVV10 relaxed it to zero stress. This record uses 3 of them, with their atoms relaxed again in VASP.", "atoms_in_a_cell": {"Hf": 20, "N": 20, "O": 50, "Si": 20}, "check_against_measurements": "These reactions missed our check against the literature, which is thin, and covers only H₂O and H₂ at Si–O, Ge–O, Si–Si and Si–N. With zero-point energies, r²SCAN+rVV10's lowest energies of reaction were 0.5 to 1.6 eV under four measured enthalpies, in silica, a sodium silicate and amorphous silicon, with one sign right. That mean error of 1.1 eV, or 530% of their size, misses both our first mark of 35% and the looser 0.3 eV that replaced it. Looking afterwards, we found each measured value between our lowest and typical ones, so these quickly made cells' most strained bonds are probably weaker than those that such measurements see. Only two of three measured orders were right, as H₂ came out harder to free from silicon than from its nitride. Two barriers met their mark of 25% on average, which says little: H₂'s release from silicon was 36% too high, and SiO₂'s typical barrier for H₂O matched a value that a model only extrapolates from the growth of cracks.", "known_errors": "In 14 such reactions of small molecules, all four functionals put the top too low against CCSD(T), by 0.16 to 0.23 eV on average (12 to 18%). So their agreement doesn't bound the error, and a rate may be 10³ to 10⁴ times too high at 25 °C, though tunnelling would raise the true one. Their energies of reaction were 0.03 to 0.05 eV off (4 to 8%). At 26 bonds in films, none of them a sulphide or selenide, our second DFT code agreed in r²SCAN+rVV10 to about 0.01 eV (1 to 2%). So did a 2×2×2 mesh, but for In₂O₃ and silicon's Si–Si, where it was 0.05 to 0.08 eV higher (3 to 13%). The search can miss the molecule's lowest pose near a bond, which leaves a barrier too low. The rest is by the learned potential. In a cell twice as wide, tops moved by 0.05 eV on average (3%) and products by 0.08 eV (13%), mostly down. The choice of random bonds leaves a typical value unsure by about 0.2 eV (11% of a top, and 27% of an energy of reaction), and a lowest value depends on these cells' few most strained bonds. The search is less sure in a film with a metal. In three of six such cases, twice the effort found a top or products 0.3 to 0.4 eV lower (about half the lowest values' mean size). It moved medians by up to 0.4 eV (45% of their mean size) for H₂O, and by up to 1.9 eV (160%) for HBr in Al₂O₃, so a large molecule's typical values in a dense film mean little.", "definitions": "The molecule H–Y splits across one of the film's bonds M–X, to give M–Y and X–H. Here M is Si, X is O, and Y is the molecule's other H. In a silicate X may have no second Si, so that the reaction there cuts no bridge between two Si. Energies over the free gas include the strain of making room in a cell of fixed volume, which a surface would spare, and which can outweigh the bonds' own energies in a dense film or for a large molecule. The molecule reacts alone, inside the film. A second molecule, a surface, a charge or a radical can lower the barrier greatly. Other reactions, as where H goes to an atom that isn't bonded to M, weren't searched, and may be easier or end lower. These products too may lie lower once they have moved further apart. The top is the path's highest saddle, and the barrier counts from the lowest minimum found before it, which is usually the intact molecule near the bond or bound to M. Its way through the film to that minimum isn't included, and may be the slower step. The potential also proposed other forms of the molecule and of the products near the path's two ends, and the ways between those and the path weren't followed. The energy of reaction is that of the products' lowest form found. Where the film relaxed lower once the gas was taken away, energies count from that. Rates are for one bond, by harmonic transition-state theory, with no tunnelling or back reaction. Only the molecule, M, X and X's own H vibrate, none more softly than 60 cm⁻¹. A prefactor goes with the barrier as given, and so holds the zero-point term. The rate at 1 bar is the rate once there times the chance that a molecule is there, in equilibrium with an ideal gas, and free energies have each gas at 1 bar. The film needn't last at these temperatures.", "search": "The cells have 149 such bonds. The potential searched 24 at random, and 24 more whose tops or products were their cell's lowest in a quicker look at the rest. At the random ones it found a saddle at 22, products that didn't last at 1 and the molecule splitting at another bond first at 1. Those counts aren't DFT's.", "summary_eV": {"the lowest top over the free gas": {"r²SCAN+rVV10": 1.26, "r²SCAN": 1.43, "rev-vdW-DF2": 1.17, "PBE0-D3(BJ)": 1.23, "note": "M and X stay bonded. The path's stretches weren't all joined by saddles' own descents, so it may have a further hump."}, "the barrier at the bond with the lowest top": {"r²SCAN+rVV10": 0.79, "r²SCAN": 0.83, "rev-vdW-DF2": 0.65, "PBE0-D3(BJ)": 0.82, "note": "M and X stay bonded. The path's stretches weren't all joined by saddles' own descents, so it may have a further hump."}, "the lowest energy of reaction": {"r²SCAN+rVV10": 0.04, "r²SCAN": 0.19, "rev-vdW-DF2": 0.02, "PBE0-D3(BJ)": 0.06}, "a typical top over the free gas": {"r²SCAN+rVV10": 2.58, "r²SCAN": 2.71, "rev-vdW-DF2": 2.59, "PBE0-D3(BJ)": 2.42, "note": "It's over 3 bonds. M and X stay bonded at 2 of them. A doubt at one of them: The path's stretches weren't all joined by saddles' own descents, so it may have a further hump. "}, "a typical barrier": {"r²SCAN+rVV10": 2.45, "r²SCAN": 2.45, "rev-vdW-DF2": 2.42, "PBE0-D3(BJ)": 2.33, "note": "It's over 3 bonds. M and X stay bonded at 2 of them. A doubt at one of them: The path's stretches weren't all joined by saddles' own descents, so it may have a further hump. "}, "a typical energy of reaction": {"r²SCAN+rVV10": 1.61, "r²SCAN": 1.76, "rev-vdW-DF2": 1.6, "PBE0-D3(BJ)": 1.54, "note": "It's over 3 bonds. M and X stay bonded at 2 of them."}}, "methods_agree_on": {"the sign of the lowest energy of reaction": true, "the sign of a typical energy of reaction": true, "the order of the bonds' tops": true, "the order of their energies of reaction": true}, "bonds": [{"cell": 1, "atoms_M_and_X": [99, 64], "chosen_for": "being typical", "outcome": "The path has 2 saddles.", "over_the_free_gas_and_the_bare_film_eV": {"before the top": {"r²SCAN+rVV10": 0.9, "r²SCAN": 1.04, "rev-vdW-DF2": 0.91, "PBE0-D3(BJ)": 0.84}, "top": {"r²SCAN+rVV10": 3.04, "r²SCAN": 3.15, "rev-vdW-DF2": 3.05, "PBE0-D3(BJ)": 2.77}, "products": {"r²SCAN+rVV10": 1.82, "r²SCAN": 1.98, "rev-vdW-DF2": 1.77, "PBE0-D3(BJ)": 1.84}}, "barrier_eV": {"r²SCAN+rVV10": 2.14, "r²SCAN": 2.11, "rev-vdW-DF2": 2.14, "PBE0-D3(BJ)": 1.93}, "r²SCAN+rVV10": {"zero-point_energies_to_add_eV": {"before the top": 0.17, "top": 0.17, "products": 0.28}, "top's_imaginary_wavenumber_with_the_rest_of_the_film_held_per_cm": 282, "each_step's_start,_saddle_and_end_over_the_path's_start,_at_the_search's_settings,_eV": [[0.0, 2.15, 1.63], [1.63, 2.05, 0.91]], "bare_film": {"M's_neighbours_Å": "O 1.65, O 1.66, N 1.70, N 1.70", "X's_neighbours_Å": "Si 1.66, Hf 2.07, Hf 2.33", "angles_at_X_from_M_degrees": [92, 97], "distances_Å": {"M–X": 1.66}, "Bader_charges": {"M": 3.14, "X": -1.48}, "gap_at_Γ_eV": {"r²SCAN+rVV10": 3.65, "PBE0-D3(BJ)": 5.32}}, "before the top": {"distances_Å": {"M–X": 1.66, "M–Y": 2.86, "Y–H": 0.74, "X–H": 2.02}, "Bader_charges": {"M": 3.14, "X": -1.47, "Y": -0.02, "H": 0.0}, "Y's_neighbours_Å": "H 0.74", "gap_at_Γ_eV": {"r²SCAN+rVV10": 3.67, "PBE0-D3(BJ)": 5.35}}, "top": {"distances_Å": {"M–X": 1.76, "M–Y": 2.15, "Y–H": 1.22, "X–H": 1.06}, "Bader_charges": {"M": 3.12, "X": -1.45, "Y": -0.66, "H": 0.56}, "other_bonds_changed": {"made": {"Si–H(Y)": 1}, "parted": {"Hf–O": 1}}, "gap_at_Γ_eV": {"r²SCAN+rVV10": 3.25, "PBE0-D3(BJ)": 4.88}}, "products": {"distances_Å": {"M–X": 3.86, "M–Y": 1.54, "Y–H": 2.11, "X–H": 0.98}, "Bader_charges": {"M": 3.04, "X": -1.29, "Y": -0.71, "H": 0.6}, "Y's_neighbours_Å": "Si 1.54, Hf 2.21", "other_bonds_changed": {"made": {"Hf–O(X)": 2}, "parted": {"Hf–N": 1, "Hf–O(X)": 1}}, "gap_at_Γ_eV": {"r²SCAN+rVV10": 3.63, "PBE0-D3(BJ)": 5.31}}, "atoms_about_M_at_the_top_Å": "Si(M) 0.00 0.00 0.00; O 1.24 1.07 0.33; N -0.35 0.13 -1.64; N -1.37 -0.16 1.00; O(X) 1.05 -1.40 0.08; H(H) 1.07 -1.32 1.14; H(Y) 0.61 -0.57 1.98; Si -2.33 -1.35 0.19; Si -0.78 -0.05 2.67; Hf 2.60 -0.25 -1.00; N -1.48 -2.35 -0.81; Hf -0.18 -1.75 -2.54; Hf 1.79 1.84 2.11; N 0.08 1.33 3.32; O 0.79 -3.35 -1.63; O -0.65 -3.25 1.90; Hf -0.33 -3.84 0.03; O 3.68 -0.60 0.98; O 2.32 0.05 3.13; N -0.53 -1.29 3.82; Si 3.34 -1.08 2.55; O 2.75 -2.56 2.48; Hf 0.96 -0.21 4.85", "rates": {"25 °C": {"log10_prefactor_per_s": 12.6, "log10_rate_once_there_per_s": -23.5, "log10_rate_at_1_bar_per_s": -46.8, "its_range_over_the_methods": [-48.5, -42.2], "free_energy_of_reaction_eV": 2.41}, "400 °C": {"log10_prefactor_per_s": 12.4, "log10_rate_once_there_per_s": -3.5, "log10_rate_at_1_bar_per_s": -17.2, "its_range_over_the_methods": [-18.0, -15.1], "free_energy_of_reaction_eV": 2.92}, "900 °C": {"log10_prefactor_per_s": 12.3, "log10_rate_once_there_per_s": 3.1, "log10_rate_at_1_bar_per_s": -7.2, "its_range_over_the_methods": [-7.6, -6.0], "free_energy_of_reaction_eV": 3.61}}}}, {"cell": 1, "atoms_M_and_X": [101, 56], "chosen_for": "a low top", "outcome": "The path has one saddle. The molecule rests on another atom than M, and the barrier includes its move from there, where it may split more easily. M and X stay bonded in the products.", "over_the_free_gas_and_the_bare_film_eV": {"before the top": {"r²SCAN+rVV10": 0.47, "r²SCAN": 0.6, "rev-vdW-DF2": 0.52, "PBE0-D3(BJ)": 0.41}, "top": {"r²SCAN+rVV10": 1.26, "r²SCAN": 1.43, "rev-vdW-DF2": 1.17, "PBE0-D3(BJ)": 1.23}, "products": {"r²SCAN+rVV10": 0.98, "r²SCAN": 1.13, "rev-vdW-DF2": 0.94, "PBE0-D3(BJ)": 0.91}}, "barrier_eV": {"r²SCAN+rVV10": 0.79, "r²SCAN": 0.83, "rev-vdW-DF2": 0.65, "PBE0-D3(BJ)": 0.82}, "r²SCAN+rVV10": {"zero-point_energies_to_add_eV": {"before the top": 0.21, "top": 0.13, "products": 0.25}, "top's_imaginary_wavenumber_with_the_rest_of_the_film_held_per_cm": 392, "bare_film": {"M's_neighbours_Å": "O 1.61, O 1.62, N 1.68, O 1.70", "X's_neighbours_Å": "Si 1.61, Hf 2.11", "angles_at_X_from_M_degrees": [97], "distances_Å": {"M–X": 1.61}, "Bader_charges": {"M": 3.19, "X": -1.5}, "gap_at_Γ_eV": {"r²SCAN+rVV10": 3.65, "PBE0-D3(BJ)": 5.32}}, "before the top": {"distances_Å": {"M–X": 1.61, "M–Y": 3.8, "Y–H": 0.77, "X–H": 1.76}, "Bader_charges": {"M": 3.19, "X": -1.48, "Y": -0.16, "H": 0.15}, "Y's_neighbours_Å": "H 0.77, Hf 2.09", "other_bonds_changed": {"made": {"Hf–H(Y)": 1}}, "gap_at_Γ_eV": {"r²SCAN+rVV10": 3.56, "PBE0-D3(BJ)": 5.24}}, "top": {"distances_Å": {"M–X": 1.62, "M–Y": 2.84, "Y–H": 1.43, "X–H": 1.0}, "Bader_charges": {"M": 3.18, "X": -1.48, "Y": -0.58, "H": 0.6}, "other_bonds_changed": {"parted": {"Hf–O(X)": 1}}, "gap_at_Γ_eV": {"r²SCAN+rVV10": 3.25, "PBE0-D3(BJ)": 4.84}}, "products": {"distances_Å": {"M–X": 1.64, "M–Y": 1.84, "Y–H": 2.01, "X–H": 0.97}, "Bader_charges": {"M": 3.15, "X": -1.45, "Y": -0.62, "H": 0.64}, "Y's_neighbours_Å": "Si 1.84, Hf 1.92", "other_bonds_changed": {"made": {"Hf–H(Y)": 1}, "parted": {"Hf–O(X)": 1}}, "gap_at_Γ_eV": {"r²SCAN+rVV10": 3.59, "PBE0-D3(BJ)": 5.25}}, "atoms_about_M_at_the_top_Å": "Si(M) 0.00 0.00 0.00; O(X) 0.79 -1.41 -0.09; O -0.34 0.15 1.59; N -1.35 0.24 -0.96; O 0.91 1.36 -0.55; H(H) 1.15 -1.48 -1.03; Si 0.82 0.75 2.60; H(Y) 1.29 -0.94 -2.34; Hf -1.02 -0.75 -2.91; O 3.58 -0.04 -0.09; O 0.70 -2.19 2.74; N 2.82 1.16 -2.64; Hf 3.78 -0.55 -2.07; N -0.48 -2.83 -3.26; O 3.38 -2.52 -1.39; N 0.45 -0.83 -4.75; Si 0.63 -2.52 -4.50; O 2.09 -3.16 -4.00", "rates": {"25 °C": {"log10_prefactor_per_s": 14.2, "log10_rate_once_there_per_s": 0.9, "log10_rate_at_1_bar_per_s": -15.8, "its_range_over_the_methods": [-18.7, -14.3], "free_energy_of_reaction_eV": 1.53}, "400 °C": {"log10_prefactor_per_s": 13.7, "log10_rate_once_there_per_s": 7.8, "log10_rate_at_1_bar_per_s": -3.2, "its_range_over_the_methods": [-4.5, -2.6], "free_energy_of_reaction_eV": 2.0}, "900 °C": {"log10_prefactor_per_s": 13.5, "log10_rate_once_there_per_s": 10.2, "log10_rate_at_1_bar_per_s": 1.1, "its_range_over_the_methods": [0.4, 1.5], "free_energy_of_reaction_eV": 2.64}}}, "doubts": ["Some of these results are doubtful; see the notes after them."], "notes_on_the_results": {"doubts": ["The path's stretches weren't all joined by saddles' own descents, so it may have a further hump."]}}, {"cell": 2, "atoms_M_and_X": [93, 44], "chosen_for": "being typical", "outcome": "The path has 2 saddles. With the rest of the film held, the reacting atoms have no unstable vibration at the top, so their softest stands in for it, and any rate is rougher. M and X stay bonded in the products.", "over_the_free_gas_and_the_bare_film_eV": {"before the top": {"r²SCAN+rVV10": -0.23, "r²SCAN": -0.11, "rev-vdW-DF2": -0.16, "PBE0-D3(BJ)": -0.25}, "top": {"r²SCAN+rVV10": 2.32, "r²SCAN": 2.45, "rev-vdW-DF2": 2.35, "PBE0-D3(BJ)": 2.2}, "products": {"r²SCAN+rVV10": 1.74, "r²SCAN": 1.88, "rev-vdW-DF2": 1.73, "PBE0-D3(BJ)": 1.63}}, "barrier_eV": {"r²SCAN+rVV10": 2.55, "r²SCAN": 2.55, "rev-vdW-DF2": 2.51, "PBE0-D3(BJ)": 2.45}, "r²SCAN+rVV10": {"zero-point_energies_to_add_eV": {"before the top": 0.12, "top": 0.25, "products": 0.26}, "each_step's_start,_saddle_and_end_over_the_path's_start,_at_the_search's_settings,_eV": [[0.0, 1.14, 1.06], [0.85, 2.57, 1.98]], "bare_film": {"M's_neighbours_Å": "O 1.63, N 1.71, N 1.74, N 1.79", "X's_neighbours_Å": "Si 1.62, Si 1.63", "angles_at_X_from_M_degrees": [132], "distances_Å": {"M–X": 1.63}, "Bader_charges": {"M": 3.12, "X": -1.64}, "gap_at_Γ_eV": {"r²SCAN+rVV10": 3.14, "PBE0-D3(BJ)": 4.85}}, "before the top": {"distances_Å": {"M–X": 1.63, "M–Y": 3.61, "Y–H": 0.76, "X–H": 2.74}, "Bader_charges": {"M": 3.12, "X": -1.64, "Y": 0.07, "H": -0.08}, "Y's_neighbours_Å": "H 0.76", "gap_at_Γ_eV": {"r²SCAN+rVV10": 3.21, "PBE0-D3(BJ)": 4.89}}, "top": {"distances_Å": {"M–X": 1.84, "M–Y": 1.53, "Y–H": 2.36, "X–H": 0.98}, "Bader_charges": {"M": 3.06, "X": -1.52, "Y": -0.7, "H": 0.65}, "gap_at_Γ_eV": {"r²SCAN+rVV10": 3.08, "PBE0-D3(BJ)": 4.73}}, "products": {"distances_Å": {"M–X": 1.83, "M–Y": 1.49, "Y–H": 2.98, "X–H": 1.02}, "Bader_charges": {"M": 3.05, "X": -1.58, "Y": -0.69, "H": 0.67}, "Y's_neighbours_Å": "Si 1.49", "gap_at_Γ_eV": {"r²SCAN+rVV10": 2.91, "PBE0-D3(BJ)": 4.56}}, "atoms_about_M_at_the_top_Å": "Si(M) 0.00 0.00 0.00; H(Y) 0.37 0.11 1.49; N -1.62 0.28 -0.61; N 1.57 -0.22 -0.85; N -0.10 -1.81 0.14; O(X) 0.25 1.83 0.06; H(H) -0.56 2.07 0.56; Si 1.40 -1.94 -0.64; Hf -0.16 -2.34 2.05; O -1.36 -0.90 2.77; O -1.93 1.74 2.00; Si 1.26 3.13 0.38; Hf -3.12 1.65 -0.35; Si -1.67 0.61 3.25; O 2.55 2.73 1.19; O -1.88 3.37 -1.16; O 0.01 4.01 0.94; O -0.40 1.22 4.00; N 1.48 4.01 -1.03; Si -2.60 3.26 2.32", "rates": {"25 °C": {"log10_prefactor_per_s": 10.2, "log10_rate_once_there_per_s": -32.9, "log10_rate_at_1_bar_per_s": -35.9, "its_range_over_the_methods": [-38.1, -33.8], "free_energy_of_reaction_eV": 2.31}, "400 °C": {"log10_prefactor_per_s": 11.1, "log10_rate_once_there_per_s": -8.0, "log10_rate_at_1_bar_per_s": -12.4, "its_range_over_the_methods": [-13.4, -11.5], "free_energy_of_reaction_eV": 2.82}, "900 °C": {"log10_prefactor_per_s": 11.3, "log10_rate_once_there_per_s": 0.3, "log10_rate_at_1_bar_per_s": -4.5, "its_range_over_the_methods": [-5.0, -4.0], "free_energy_of_reaction_eV": 3.52}}}, "doubts": ["Some of these results are doubtful; see the notes after them."], "notes_on_the_results": {"doubts": ["The path's stretches weren't all joined by saddles' own descents, so it may have a further hump."]}}, {"cell": 2, "atoms_M_and_X": [106, 70], "chosen_for": "low products", "outcome": "The path has 2 saddles.", "over_the_free_gas_and_the_bare_film_eV": {"before the top": {"r²SCAN+rVV10": -0.23, "r²SCAN": -0.1, "rev-vdW-DF2": -0.16, "PBE0-D3(BJ)": -0.25}, "top": {"r²SCAN+rVV10": 3.46, "r²SCAN": 3.57, "rev-vdW-DF2": 3.4, "PBE0-D3(BJ)": 3.31}, "products": {"r²SCAN+rVV10": 0.04, "r²SCAN": 0.19, "rev-vdW-DF2": 0.02, "PBE0-D3(BJ)": 0.06}}, "barrier_eV": {"r²SCAN+rVV10": 3.69, "r²SCAN": 3.68, "rev-vdW-DF2": 3.56, "PBE0-D3(BJ)": 3.57}, "r²SCAN+rVV10": {"zero-point_energies_to_add_eV": {"before the top": 0.11, "top": 0.28, "products": 0.24}, "top's_imaginary_wavenumber_with_the_rest_of_the_film_held_per_cm": 401, "each_step's_start,_saddle_and_end_over_the_path's_start,_at_the_search's_settings,_eV": [[0.0, 3.17, 3.02], [1.37, 3.71, 0.26]], "bare_film": {"M's_neighbours_Å": "O 1.63, N 1.71, N 1.74, N 1.76", "X's_neighbours_Å": "Si 1.63, Hf 2.13, Hf 2.36", "angles_at_X_from_M_degrees": [123, 126], "distances_Å": {"M–X": 1.63}, "Bader_charges": {"M": 3.12, "X": -1.53}, "gap_at_Γ_eV": {"r²SCAN+rVV10": 3.14, "PBE0-D3(BJ)": 4.85}}, "before the top": {"distances_Å": {"M–X": 1.63, "M–Y": 3.87, "Y–H": 0.76, "X–H": 2.83}, "Bader_charges": {"M": 3.12, "X": -1.52, "Y": 0.07, "H": -0.08}, "Y's_neighbours_Å": "H 0.76", "gap_at_Γ_eV": {"r²SCAN+rVV10": 3.21, "PBE0-D3(BJ)": 4.89}}, "top": {"distances_Å": {"M–X": 2.69, "M–Y": 1.48, "Y–H": 2.05, "X–H": 0.96}, "Bader_charges": {"M": 3.0, "X": -1.3, "Y": -0.71, "H": 0.58}, "gap_at_Γ_eV": {"r²SCAN+rVV10": 3.25, "PBE0-D3(BJ)": 4.97}}, "products": {"distances_Å": {"M–X": 3.27, "M–Y": 1.51, "Y–H": 2.88, "X–H": 0.98}, "Bader_charges": {"M": 3.0, "X": -1.35, "Y": -0.7, "H": 0.66}, "Y's_neighbours_Å": "Si 1.51, Hf 2.35", "other_bonds_changed": {"made": {"Hf–O(X)": 2, "Hf–O": 1}, "parted": {"Hf–O(X)": 2, "Hf–O": 1}}, "gap_at_Γ_eV": {"r²SCAN+rVV10": 3.35, "PBE0-D3(BJ)": 5.03}}, "atoms_about_M_at_the_top_Å": "Si(M) 0.00 0.00 0.00; H(Y) 1.44 0.27 0.23; N 0.11 -1.30 -1.08; N -0.98 0.03 1.40; N -0.33 1.62 -0.53; H(H) 0.65 -1.18 1.45; Si -1.47 1.65 0.80; Si 1.31 1.85 -1.05; Si 1.61 -1.00 -1.92; O(X) 1.53 -1.25 1.83; Si -1.37 -1.91 -1.66; N 1.53 0.71 -2.34; O -2.59 -1.03 -1.11; O 2.80 -1.16 -0.85; O 2.68 2.12 -0.07; Hf -1.32 -1.02 3.16; O -0.72 -2.79 2.20; Hf 3.46 -1.54 0.91; O 1.99 -3.59 0.92; O 4.05 0.18 1.40; Hf 1.26 -3.19 2.82; N 0.56 -1.59 4.21; O 3.26 -1.95 3.05; Hf 2.34 -0.59 4.42", "rates": {"25 °C": {"log10_prefactor_per_s": 9.7, "log10_rate_once_there_per_s": -52.7, "log10_rate_at_1_bar_per_s": -55.6, "its_range_over_the_methods": [-57.5, -53.1], "free_energy_of_reaction_eV": 0.58}, "400 °C": {"log10_prefactor_per_s": 10.9, "log10_rate_once_there_per_s": -16.7, "log10_rate_at_1_bar_per_s": -21.1, "its_range_over_the_methods": [-21.9, -20.0], "free_energy_of_reaction_eV": 1.05}, "900 °C": {"log10_prefactor_per_s": 11.2, "log10_rate_once_there_per_s": -4.7, "log10_rate_at_1_bar_per_s": -9.4, "its_range_over_the_methods": [-9.9, -8.8], "free_energy_of_reaction_eV": 1.69}}}, "doubts": ["Some of these results are doubtful; see the notes after them."], "notes_on_the_results": {"doubts": ["The path's stretches weren't all joined by saddles' own descents, so it may have a further hump."]}}, {"cell": 2, "atoms_M_and_X": [109, 52], "chosen_for": "being typical", "outcome": "The path has one saddle. M and X stay bonded in the products.", "over_the_free_gas_and_the_bare_film_eV": {"before the top": {"r²SCAN+rVV10": -0.29, "r²SCAN": -0.17, "rev-vdW-DF2": -0.25, "PBE0-D3(BJ)": -0.31}, "top": {"r²SCAN+rVV10": 2.39, "r²SCAN": 2.52, "rev-vdW-DF2": 2.38, "PBE0-D3(BJ)": 2.3}, "products": {"r²SCAN+rVV10": 1.27, "r²SCAN": 1.41, "rev-vdW-DF2": 1.29, "PBE0-D3(BJ)": 1.16}}, "barrier_eV": {"r²SCAN+rVV10": 2.68, "r²SCAN": 2.69, "rev-vdW-DF2": 2.63, "PBE0-D3(BJ)": 2.61}, "r²SCAN+rVV10": {"zero-point_energies_to_add_eV": {"before the top": 0.09, "top": 0.13, "products": 0.26}, "top's_imaginary_wavenumber_with_the_rest_of_the_film_held_per_cm": 356, "bare_film": {"M's_neighbours_Å": "O 1.59, O 1.66, N 1.70, N 1.78", "X's_neighbours_Å": "Si 1.59, Hf 2.02", "angles_at_X_from_M_degrees": [171], "distances_Å": {"M–X": 1.59}, "Bader_charges": {"M": 3.18, "X": -1.51}, "gap_at_Γ_eV": {"r²SCAN+rVV10": 3.14, "PBE0-D3(BJ)": 4.85}}, "before the top": {"distances_Å": {"M–X": 1.59, "M–Y": 4.98, "Y–H": 0.76, "X–H": 3.68}, "Bader_charges": {"M": 3.18, "X": -1.51, "Y": 0.0, "H": 0.0}, "Y's_neighbours_Å": "H 0.76", "gap_at_Γ_eV": {"r²SCAN+rVV10": 3.14, "PBE0-D3(BJ)": 4.85}}, "top": {"distances_Å": {"M–X": 1.73, "M–Y": 1.71, "Y–H": 1.27, "X–H": 1.07}, "Bader_charges": {"M": 3.13, "X": -1.43, "Y": -0.63, "H": 0.54}, "other_bonds_changed": {"parted": {"Hf–O": 1}}, "gap_at_Γ_eV": {"r²SCAN+rVV10": 2.83, "PBE0-D3(BJ)": 4.46}}, "products": {"distances_Å": {"M–X": 1.79, "M–Y": 1.51, "Y–H": 3.11, "X–H": 0.98}, "Bader_charges": {"M": 3.07, "X": -1.43, "Y": -0.67, "H": 0.64}, "Y's_neighbours_Å": "Si 1.51", "gap_at_Γ_eV": {"r²SCAN+rVV10": 3.08, "PBE0-D3(BJ)": 4.78}}, "atoms_about_M_at_the_top_Å": "Si(M) 0.00 0.00 0.00; H(Y) -0.11 1.52 -0.77; N 1.44 0.39 0.83; O(X) -1.43 0.70 0.68; O -0.31 -1.61 0.58; N 0.30 -0.58 -1.68; H(H) -1.13 1.44 -0.02; Si 2.80 0.86 -0.13; N 2.70 2.54 -0.59; Hf -2.98 1.82 1.65; O -3.90 1.28 -0.09; N -1.68 3.47 2.03", "rates": {"25 °C": {"log10_prefactor_per_s": 11.4, "log10_rate_once_there_per_s": -33.9, "log10_rate_at_1_bar_per_s": -34.9, "its_range_over_the_methods": [-37.1, -33.5], "free_energy_of_reaction_eV": 1.84}, "400 °C": {"log10_prefactor_per_s": 11.3, "log10_rate_once_there_per_s": -8.7, "log10_rate_at_1_bar_per_s": -11.8, "its_range_over_the_methods": [-12.8, -11.1], "free_energy_of_reaction_eV": 2.33}, "900 °C": {"log10_prefactor_per_s": 11.2, "log10_rate_once_there_per_s": -0.3, "log10_rate_at_1_bar_per_s": -3.9, "its_range_over_the_methods": [-4.5, -3.6], "free_energy_of_reaction_eV": 2.99}}}}, {"cell": 3, "atoms_M_and_X": [97, 73], "chosen_for": "a low top", "outcome": "The path has one saddle. M and X stay bonded in the products.", "over_the_free_gas_and_the_bare_film_eV": {"before the top": {"r²SCAN+rVV10": 0.0, "r²SCAN": 0.12, "rev-vdW-DF2": 0.05, "PBE0-D3(BJ)": -0.04}, "top": {"r²SCAN+rVV10": 1.42, "r²SCAN": 1.56, "rev-vdW-DF2": 1.43, "PBE0-D3(BJ)": 1.39}, "products": {"r²SCAN+rVV10": 0.98, "r²SCAN": 1.11, "rev-vdW-DF2": 0.98, "PBE0-D3(BJ)": 0.9}}, "barrier_eV": {"r²SCAN+rVV10": 1.43, "r²SCAN": 1.44, "rev-vdW-DF2": 1.37, "PBE0-D3(BJ)": 1.43}, "r²SCAN+rVV10": {"zero-point_energies_to_add_eV": {"before the top": 0.09, "top": 0.07, "products": 0.23}, "top's_imaginary_wavenumber_with_the_rest_of_the_film_held_per_cm": 871, "bare_film": {"M's_neighbours_Å": "O 1.60, O 1.64, O 1.69, N 1.69", "X's_neighbours_Å": "Si 1.64, Hf 2.17, Hf 2.38", "angles_at_X_from_M_degrees": [90, 138], "distances_Å": {"M–X": 1.64}, "Bader_charges": {"M": 3.18, "X": -1.52}, "gap_at_Γ_eV": {"r²SCAN+rVV10": 3.23, "PBE0-D3(BJ)": 4.96}}, "before the top": {"distances_Å": {"M–X": 1.64, "M–Y": 3.01, "Y–H": 0.75, "X–H": 2.35}, "Bader_charges": {"M": 3.18, "X": -1.52, "Y": 0.0, "H": 0.0}, "Y's_neighbours_Å": "H 0.75", "gap_at_Γ_eV": {"r²SCAN+rVV10": 3.24, "PBE0-D3(BJ)": 4.97}}, "top": {"distances_Å": {"M–X": 1.69, "M–Y": 2.55, "Y–H": 1.26, "X–H": 1.12}, "Bader_charges": {"M": 3.18, "X": -1.47, "Y": -0.55, "H": 0.52}, "other_bonds_changed": {"made": {"Hf–H(Y)": 1}}, "gap_at_Γ_eV": {"r²SCAN+rVV10": 3.27, "PBE0-D3(BJ)": 5.0}}, "products": {"distances_Å": {"M–X": 1.78, "M–Y": 1.6, "Y–H": 2.13, "X–H": 0.97}, "Bader_charges": {"M": 3.11, "X": -1.45, "Y": -0.7, "H": 0.66}, "Y's_neighbours_Å": "Si 1.60", "other_bonds_changed": {"parted": {"Hf–O(X)": 1}}, "gap_at_Γ_eV": {"r²SCAN+rVV10": 3.28, "PBE0-D3(BJ)": 5.03}}, "atoms_about_M_at_the_top_Å": "Si(M) 0.00 0.00 0.00; O -1.19 -0.76 -0.74; O -0.60 0.92 1.27; N 1.15 -0.91 0.83; O(X) 0.89 1.17 -0.83; H(H) 1.13 0.48 -1.68; H(Y) 1.11 -0.67 -2.19; Hf 0.52 -0.27 2.92; Hf 2.96 0.23 0.60; Hf 1.56 3.37 0.10; O 3.23 2.23 0.28; O 3.89 0.15 -1.17; O -0.42 -2.68 -3.07; Hf 1.69 -2.57 -3.12; O 3.31 -2.32 -1.77; Si 4.01 -0.95 -2.30; N 3.10 -0.77 -3.76", "rates": {"25 °C": {"log10_prefactor_per_s": 12.2, "log10_rate_once_there_per_s": -11.9, "log10_rate_at_1_bar_per_s": -17.6, "its_range_over_the_methods": [-20.0, -17.1], "free_energy_of_reaction_eV": 1.51}, "400 °C": {"log10_prefactor_per_s": 11.6, "log10_rate_once_there_per_s": 0.9, "log10_rate_at_1_bar_per_s": -4.1, "its_range_over_the_methods": [-5.1, -3.8], "free_energy_of_reaction_eV": 1.98}, "900 °C": {"log10_prefactor_per_s": 11.3, "log10_rate_once_there_per_s": 5.2, "log10_rate_at_1_bar_per_s": 0.6, "its_range_over_the_methods": [0.0, 0.7], "free_energy_of_reaction_eV": 2.6}}}}], "run_times": ["r²SCAN+rVV10 relaxation of the film alone, in VASP, 3 runs (110 atoms): 228 to 423 s each on 16 vCPUs (AMD EPYC, Intel Xeon).", "a search for the reaction's paths with the learned potential PET-MAD and D3(BJ), 3 runs (112 atoms): 3,702 to 8,708 s each on 8 vCPUs (AMD EPYC, Intel Xeon).", "r²SCAN+rVV10 search for the saddle and its two sides, in VASP, with the learned potential PET-MAD choosing the steps, 6 runs (112 atoms): 2,172 to 7,618 s each on 16 vCPUs (AMD EPYC, Intel Xeon).", "r²SCAN+rVV10 relaxation of the products, in VASP, with the learned potential PET-MAD choosing the steps, 6 runs (112 atoms): 259 to 1,774 s each on 16 vCPUs (AMD EPYC).", "single points in r²SCAN+rVV10, then rev-vdW-DF2, then r²SCAN, then PBE0-D3(BJ), in VASP, 22 runs (2 to 112 atoms): 162 to 5,011 s each on 16 vCPUs (AMD EPYC, Intel Xeon).", "r²SCAN+rVV10 vibrations of the reacting atoms, by finite differences, in VASP, 24 runs (110 to 112 atoms): 720 to 2,256 s each on 16 vCPUs (AMD EPYC, Intel Xeon).", "r²SCAN+rVV10 single points with no spin, opposed spins and as a triplet, in VASP, 12 runs (112 atoms): 764 to 5,280 s each on 16 vCPUs (AMD EPYC, Intel Xeon).", "r²SCAN+rVV10 relaxation of the film once the gas is taken out, in VASP, with the learned potential PET-MAD choosing the steps, 6 runs (110 atoms): 321 to 566 s each on 16 vCPUs (AMD EPYC, Intel Xeon).", "r²SCAN+rVV10 relaxation and vibrations of the free gas, in VASP (2 atoms): 198 s on 16 vCPUs (AMD EPYC)."]}